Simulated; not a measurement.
{"formula": "Ag3(PF6)F2", "space_group": "C222", "property": "Bader charges", "method": {"name": "r²SCAN+rVV10, with Bader's analysis of the density", "program": "our DFT code", "known_error": "In our tests on over 100 crystals, our DFT code's and VASP's mean charges of an element differed by 0.01 e in the median, and by about 0.3 e at most, in perchlorates, where our DFT code's match a calculation with all the electrons."}, "notes": ["Sites are numbered by element in the order of the structure's list, and are given only where an element's atoms differ by 0.05 e or more.", "A Bader charge is not an oxidation state: in a salt it's usually smaller, and in an alloy it also counts how the atoms share the space.", "Our own script averages the atoms' charges, and gives any maximum of the density on a bond between two like atoms of a non-metal or metalloid to those atoms.", "The remaining notes are on the crystal's structure and ground state.", "r²SCAN+rVV10 puts Cu's and Ag's filled d levels too high, so such a compound's gap is typically 1 to 2 eV too narrow, and can close."], "caution": "The crystal's structure or ground state is in some doubt; see the notes after the results.", "values": {"mean_charges_e": {"Ag": 0.75, "P": 3.99, "F": -0.78}, "charges_of_unlike_sites_e": {"Ag1": 0.69, "Ag2": 0.78, "F1": -0.69, "F2": -0.81, "F3": -0.81}, "mean_basin_volumes_Å3": {"Ag": 21.8, "P": 2.1, "F": 13.8}}, "structure": {"cell": {"a": 5.476, "b": 7.433, "c": 8.818}, "sites": [["Ag", "2a", 0, 0, 0], ["Ag", "4k", 0.25, 0.25, 0.7929], ["P", "2d", 0, 0, 0.5], ["F", "4g", 0, 0.2865, 0], ["F", "4h", 0, 0.2149, 0.5], ["F", "8l", 0.2099, -0.0032, 0.6307]], "relaxed_in": "r²SCAN+rVV10", "starting_structure": "a calculated one from the Alexandria database"}, "ground_state": {"method": "r²SCAN+rVV10", "program": "our DFT code", "energy_above_hull_meV_per_atom": 115, "magnetic_order": "none"}, "notes_on_the_results": {"notes": ["The remaining notes are on the crystal's structure and ground state.", "The crystal's relaxation moved far from the starting structure.", "The crystal's strongest bonds, judged by their lengths, formed layers before its relaxation, and now form a three-dimensional network."]}, "run_times": {"this_property": ["Our DFT code, r²SCAN+rVV10 single point with Bader charges (12 atoms, 256 k-points): 50 s on 4 vCPUs (AMD EPYC)."]}}